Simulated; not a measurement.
{"formula": "Sc4Rh7Si6", "space_group": "Im-3m", "property": "orbital make-up of the electronic states", "method": {"name": "r²SCAN, with Löwdin's projections of the states", "program": "our DFT code", "known_error": "In our tests on 61 crystals, our DFT code and VASP agreed within 0.05 eV on a centre and 1 point on a share nine times in ten, but another choice of orbitals often changes a share by 10 to 60% of itself, and typically moves a centre by 0.1 eV, or by 0.3 for an early metal's d and 0.7 for a metal's p."}, "notes": ["Our DFT code projects the states on free atoms' orbitals, made orthogonal by Löwdin's method, and our own script averages over energy, so counts and shares are approximate.", "A shell's centre is the mean energy of the middle 80% of its filled states, over all its element's atoms, and its marks are the means around their 10% and 90% points. Its count includes its share of the bonds, so a formally empty shell has one too.", "Energies are from the Fermi level, and states are counted down to −12 eV, or −17 for Sc 3d and Si 3p. A shell may have gaps between its marks, so its centre is a mean and needn't be a level. Weight in a distant band can pull a mark far out, and the centre too.", "Densities of states are of both spins, and are converged to about 5%, except beside narrow peaks and in dips. Those at the Fermi level are averaged over about 0.1 eV, so beside a steep edge they take in its tail.", "The rest of the states lies in shells that aren't named, such as most elements' outer s, or in no orbital, as between the atoms. Most metals' empty p shells aren't projected on, so their neighbours' counts and shares take in part of that weight.", "The d shell of Sc is wide enough to take in part of the neighbours' states, so its weight in the filled states and at the Fermi level can be too high."], "structure": {"cell": {"a": 8.002}, "sites": [["Sc", "8c", 0.25, 0.25, 0.25], ["Rh", "2a", 0, 0, 0], ["Rh", "12d", 0.25, 0, 0.5], ["Si", "12e", 0.3215, 0, 0]], "relaxed_in": "r²SCAN", "starting_structure": "a calculated one from the Alexandria database"}, "values": {"filled_shells": {"Sc 3d": {"electrons_per_atom": 1.8, "centre_eV": -2.6, "lower_mark_eV": -6.2, "upper_mark_eV": -0.4}, "Rh 4d": {"electrons_per_atom": 8.4, "centre_eV": -2.98, "lower_mark_eV": -5.3, "upper_mark_eV": -1.1}, "Si 3p": {"electrons_per_atom": 2.9, "centre_eV": -3.47, "lower_mark_eV": -6.1, "upper_mark_eV": -0.8}}, "states_at_the_fermi_level_per_eV_per_atom": 0.47, "mean_states_per_eV_per_atom_in_ranges_from_the_fermi_level": {"−1.5 to 0 eV": 0.69, "−0.3 to 0 eV": 0.52, "0 to 0.3 eV": 0.35, "0 to 1.5 eV": 0.35}, "shares_at_the_fermi_level_percent": {"Sc 3d": 31, "Rh 4d": 28, "Si 3p": 24, "the rest": 16}, "states_at_the_fermi_level_per_eV_per_atom_of_its_element": {"Sc 3d": 0.63, "Rh 4d": 0.33, "Si 3p": 0.32}}, "ground_state": {"method": "r²SCAN", "program": "our DFT code", "energy_above_hull_meV_per_atom": 0, "magnetic_order": "none"}, "notes_on_the_results": {"notes": ["Within 1.5 eV of the Fermi level the density of states, per eV and atom and averaged over about 0.1 eV, is highest (1.33) at −1.30 eV. It stays above half of that from −1.98 to −0.98 eV, which reaches beyond those 1.5 eV. Unaveraged, it is under 0.002, as in a gap or a very light band, from about +0.53 to +0.78 eV."]}, "run_times": {"this_property": ["Our DFT code, r²SCAN single point with density of states (17 atoms, 7×7×7 k-mesh, 12×12×12 k-mesh for the density of states): 18 s on 16 vCPUs (AMD EPYC)."]}}